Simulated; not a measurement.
{"fragment": "CH2C(CH2)C(CH)CH", "formula": "C6H6", "face": "CsCl-type RuSi(110)", "about": "Part of a network of reactions for the thermal atomic layer deposition of RuSi on itself. The slab was cut from the crystal at rev-vdW-DF2's lattice (a = 2.931 Å), and is 6.3 Å thick, with its lowest 50% of atoms held and Ru and Si outermost. In rev-vdW-DF2 it had the lowest surface energy of 8 endings of 5 low-index faces that aren't polar, each in its smallest cell, at chemical potentials midway between those of the film's equilibria with its two neighbouring solids. In rev-vdW-DF2's tests of this slab with Cl, CO and an adatom, a finer k-mesh than the energies' moved an energy of adsorption by up to 0.03 eV (1.5%), a wider cell (where the site was the same) by 0.02 eV (1.1%), and more held layers by 0.04 eV (2.2%), where the percentages are of those energies' mean size. The film is taken to be this form of the crystal, though it may grow in another, or be amorphous.", "method": "Plane-wave PAW DFT. rev-vdW-DF2 made the structures and vibrations, from starts that learned potentials proposed, and r²SCAN+rVV10, optB88-vdW and RPBE are single points on those structures. optB88-vdW is close kin to rev-vdW-DF2, so their agreement shows little, and RPBE has no dispersion, so it binds large fragments too weakly. A star marks what is adsorbed. Each fragment is alone in its cell on a clean face, where a film that grows is crowded and rough. Energies are electronic, with no zero-point energy unless they say so. The slab is Ru32Si32, with its lowest 32 atoms held, in a cell of 0.97 nm² by 25 Å, with a dipole correction. Its k-mesh is 2×2 shifted for structures and 3×3 for energies, which are extrapolated from a Gaussian smearing of 0.2 eV. Each energy had a search for lower electronic states. rev-vdW-DF2's also tested for a magnet, and the other methods have spin only where it found one. Free molecules and solids were relaxed in rev-vdW-DF2 too, in cells and meshes of their own, and each method has one cutoff for them and the slab. Atoms count as bonded within 1.22 times the sum of their covalent radii plus 0.1 Å, and hollows of different stacking aren't told apart. Wavenumbers are with the slab held still, so by the reduced mass the stretch of a bond to one of its atoms is too low, by up to about half where that atom is much the lighter.", "search": "The learned potential PET-MAD relaxed 112 starts, which were made by docking it at random sites. It then tried 96 changes to the lowest. Another learned potential relaxed 144 more starts. DFT relaxed 3 of the proposed structures.", "known_errors": ["Against 9 binding energies of H, O and small molecules on Ru, Rh and Ir, derived from measurements, the mean absolute error was 0.33 eV (29% of the mean size) in rev-vdW-DF2, 0.49 (43%) in r²SCAN+rVV10, 0.33 (29%) in optB88-vdW and 0.29 (25%) in RPBE. In rev-vdW-DF2, all of them were too strong. RPBE's error is mostly that of NH₃ and two alkanes, which it binds too weakly or not at all. In rev-vdW-DF2, 7 differences between them of over 0.2 eV (0.61 on average) were 25% off, and 100% had the right sign. So rev-vdW-DF2 missed our pass mark (0.2 eV and 25%, with differences under 50% off and 85% right in sign). Trends between faces are barely tested. No measured case had a halogen, a precursor or a large ligand, or was on Mo or a compound.", "A random 75 early fragments were searched again, about three times as hard and from another seed. In rev-vdW-DF2 that found a state over 0.1 eV lower (3% of a mean formation energy) in 6 of them, by at most 0.8 eV. The larger ones among them had had about 50 to 65 starts on PET-MAD, where later ones have 112."], "first_starts_that_became_something_else_on_PET-MAD": {"cyclo[C(C(CH2)2)CHCH]*": 8, "CH2C(CH2)CHCCH*": 2, "cyclo[C(CH)C(CH2)2CH]*": 2, "cyclo[C(CH)C(CH2)CH2CH]*": 2}, "formation_energy_eV": {"reaction": "6 CH4(g) → CH2C(CH2)C(CH)CH* + 9 H2(g)", "rev-vdW-DF2": 6.96, "r²SCAN+rVV10": 7.67, "optB88-vdW": 6.88, "RPBE": 9.11, "range": "2.23 eV, 29% of their mean size (0.79 eV without RPBE)", "signs": "agree"}, "in_rev-vdW-DF2": {"bonded": "C to 2 Ru and 1 Si (×2); C to 1 Ru; C to 1 Si", "bonds_to_the_slab_Å": {"C1–Si(s)": [1.86], "C1–Ru(s)": [2.23, 2.4], "C3–Ru(s)": [2.13], "C4–Si(s)": [1.88], "C4–Ru(s)": [2.23, 2.47], "C7–Si(s)": [1.96]}, "own_bonds_Å": {"C1–C3": 1.45, "C3–C4": 1.46, "C3–C6": 1.49, "C6–C7": 1.51, "C6–C10": 1.34}, "bader_charge_e": -2.32, "bader_charges_e": {"C1": -0.89, "C3": -0.06, "C4": -0.86, "C6": -0.01, "C7": -0.59, "C10": -0.05}, "work_function_eV": {"clean": 5.14, "with_it": 4.5}, "d_band_centre_of_the_bonded_atoms_when_clean_eV": -1.33, "largest_move_of_a_slab_atom_Å": 0.8, "poses_and_their_eV_above_it_on_the_structures_mesh": [["C to 2 Ru and 1 Si (×2); C to 1 Ru; C to 1 Si", 0.0], ["C to 2 Ru and 1 Si (×2); C to 1 Ru; C to 1 Si (×2)", 0.26], ["C to 1 Ru and 1 Si (×2); C to 1 Ru (×4)", 0.29]], "structure_Å": "C1 0.00 0.00 1.24; H2 -0.27 -0.96 1.76; C3 1.11 0.70 1.85; C4 1.44 2.01 1.29; H5 2.31 2.49 1.82; C6 1.99 0.02 2.85; C7 2.20 -1.47 2.66; H8 1.31 -2.05 2.96; H9 3.02 -1.82 3.30; C10 2.62 0.72 3.81; H11 3.32 0.24 4.49; H12 2.45 1.79 3.94; Si(s) -1.21 0.69 0.01; Ru(s) -0.01 -1.97 -0.13; Ru(s) 1.71 0.33 -0.16; Si(s) 0.43 3.02 0.07; Ru(s) 3.30 2.78 -0.14; Si(s) 2.54 -1.87 0.78"}, "notes_on_the_results": {"doubts": ["It moves an atom of the slab by 0.8 Å, so it doesn't simply lie on the face as that was cut."]}, "run_times": ["a search for a fragment's poses with the learned potential PET-MAD (76 atoms): 419 s on 16 vCPUs (Intel Xeon).", "relaxations with a learned potential, and not DFT (76 atoms): 19 s on one shared H100.", "rev-vdW-DF2 relaxation of a slab, 4 runs (64 to 76 atoms): 22 to 121 s each on 16 vCPUs (AMD EPYC, Intel Xeon).", "rev-vdW-DF2 single point on a slab, with a search for lower electronic states, 3 runs (64 to 76 atoms): 13 to 511 s each on 16 vCPUs (AMD EPYC, Intel Xeon).", "r²SCAN+rVV10 single point on a slab, with a search for lower electronic states, 2 runs (64 to 76 atoms): 79 to 454 s each on 16 vCPUs (AMD EPYC, Intel Xeon).", "optB88-vdW single point on a slab, with a search for lower electronic states, 2 runs (64 to 76 atoms): 22 to 32 s each on 16 vCPUs (AMD EPYC).", "RPBE single point on a slab, with a search for lower electronic states, 2 runs (64 to 76 atoms): 19 to 125 s each on 16 vCPUs (AMD EPYC, Intel Xeon).", "rev-vdW-DF2 force constants of an adsorbate by finite differences in the DFT code, 2 runs (76 atoms): 374 to 461 s each on 16 vCPUs (AMD EPYC)."]}